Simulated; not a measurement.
{"step": "RuCl(CO)3* + AlH3Cl* → RuHCl(CO)3* + AlH2Cl*", "face": "RuAl(110)", "about": "Part of a network of reactions for the thermal atomic layer deposition of RuAl on itself. The slab was cut from the crystal at rev-vdW-DF2's lattice (a = 2.993 Å), and is 6.3 Å thick, with its lowest 50% of atoms held and Al and Ru outermost. In rev-vdW-DF2 its surface energy is 42% above that of the lowest face that was tried, (100), at chemical potentials midway between those of the film's equilibria with its two neighbouring solids. In rev-vdW-DF2's tests of this slab with Cl, CO and an adatom, a finer k-mesh than the energies' moved an energy of adsorption by up to 0.007 eV (0.4%), a wider cell (where the site was the same) by 0.01 eV (0.6%), and more held layers by 0.05 eV (2.7%), where the percentages are of those energies' mean size. The clean slab has no moment in rev-vdW-DF2, but r²SCAN+rVV10 has a magnetic state that is 1 meV an atom lower, which isn't used.", "method": "Plane-wave PAW DFT in our DFT code. rev-vdW-DF2 made the structures and vibrations, from starts that learned potentials proposed, and r²SCAN+rVV10, optB88-vdW and RPBE are single points on those structures. optB88-vdW is close kin to rev-vdW-DF2, so their agreement shows little, and RPBE has no dispersion, so it binds large fragments too weakly. A star marks what is adsorbed. Each fragment is alone in its cell on a clean face, where a film that grows is crowded and rough. Energies are electronic, with no zero-point energy unless they say so. The slab is Al56Ru56, with its lowest 56 atoms held, in a cell of 1.77 nm² by 22.5 Å, with a dipole correction. Its k-mesh is 2×2 shifted for structures and 3×3 shifted for energies, which are extrapolated from a Gaussian smearing of 0.2 eV. Each energy had a search for lower electronic states. rev-vdW-DF2's also tested for a magnet, and the other methods have spin only where it found one. Wavenumbers are with the slab held still, so by the reduced mass the stretch of a bond to one of its atoms is too low, by up to about half where that atom is much the lighter. Reactants and products are each at their lowest found, and apart, from runs that aren't among those timed here. Atoms count as bonded within 1.22 times the sum of their covalent radii plus 0.1 Å, and hollows of different stacking aren't told apart.", "search": "The learned potential PET-MAD began 36 scans and 80 guesses with the bonds half made, and refined the lowest, which it also tried at 24 other places. Another learned potential climbed from 32 copies of the lowest tops. DFT tried 1 of the lowest paths, and a lower one may exist. Moves between sites and conformers are taken to be faster than the step. One calculator jumped between all these structures, which is the likely cause of any warning on its trajectory's energy.", "known_errors": ["Against 15 barriers of small molecules on Ru, Rh, Ir and NiAl, derived from measurements (three are those of functionals that match molecular beams, one of them RPBE), the mean absolute error was 0.41 eV (46% of the mean size) in rev-vdW-DF2, 0.50 (55%) in r²SCAN+rVV10, 0.35 (39%) in optB88-vdW and 0.16 (18%) in RPBE. On average rev-vdW-DF2 put the 7 from the gas 0.56 eV (77%) too low, the 5 splittings on the surface 0.29 eV (31%) too low and the 3 recombinations 0.28 eV (22%) too high. In rev-vdW-DF2, 29 differences between them of over 0.2 eV (0.87 on average) were 58% off, and 86% had the right sign. So rev-vdW-DF2 missed our pass mark (0.2 eV and 25%, with differences under 50% off and 85% right in sign). RPBE met it. Trends between faces are barely tested. No measured case had a halogen, a precursor or a large ligand, or was on Mo or a silicide.", "In all 26 whole reactions that were checked against tabulated enthalpies (of metal halides, carbonyls and RuO₄), all four methods put the way from the gaseous precursor to the film too far uphill, by a mean 1.6 to 1.9 eV a molecule (47% to 57% of the mean size). Their spread doesn't show this error, and how it's shared among the steps is unknown.", "A random 162 steps were searched again on PET-MAD alone, about three times as hard and from another seed. In rev-vdW-DF2 its top was over 0.1 eV lower (about 14% of a typical barrier) in 24, and that much higher in 11. Only 10 of the lower ones were converged saddles that lead to the products, and those were at most 0.5 eV lower.", "As a test of the program alone, VASP made r²SCAN+rVV10 single points on the same structures for 1099 steps of smaller fragments without spin. Its barriers differed from our DFT code's by a mean 0.004 eV (0.6% of their mean size), and by at most 0.03."], "outcome": "The top is a saddle that was converged on DFT's forces, with a negative curvature along its mode. DFT relaxations from its two sides gave the structures before and after it. Those could stop at 0.05 eV/Å, so either may be a shelf and no true minimum.", "top_above_the_reactants_eV": {"rev-vdW-DF2": 0.7, "r²SCAN+rVV10": 0.94, "optB88-vdW": 0.54, "RPBE": 0.49, "range": "0.45 eV, 67% of their mean size (0.40 eV without RPBE)"}, "reaction_energy_eV": {"rev-vdW-DF2": -0.54, "r²SCAN+rVV10": -0.51, "optB88-vdW": -0.53, "RPBE": -0.52, "range": "0.03 eV, 6% of their mean size (0.03 eV without RPBE)", "signs": "agree"}, "rates": {"about": "By transition-state theory, at kT/h over the highest in free energy of the top and the two sides, with no tunnelling, diffusion or count of equivalent paths. Where two fragments meet, a constant is per site, and is to be multiplied by both coverages. The adsorbate's atoms vibrate harmonically on a rigid slab, with imaginary modes and those under 50 cm⁻¹ raised to that, which understates the entropy of what is loosely bound.", "°C": [200, 300, 400], "forward": {"rev-vdW-DF2_zero_point_change_to_the_top_eV": 0.01, "rev-vdW-DF2_prefactor_over_the_top_at_300_°C_per_s": "7.7e+13", "log10_rate_constant_per_s": {"rev-vdW-DF2": [6.3, 7.6, 8.6], "r²SCAN+rVV10": [3.7, 5.6, 6.8], "optB88-vdW": [8.0, 9.1, 9.8], "RPBE": [8.6, 9.5, 10.2], "range": [4.9, 3.9, 3.4], "range_without_RPBE": [4.3, 3.5, 3.0]}}, "backward": {"rev-vdW-DF2_zero_point_change_to_the_top_eV": 0.0, "rev-vdW-DF2_prefactor_over_the_top_at_300_°C_per_s": "6.7e+13", "log10_rate_constant_per_s": {"rev-vdW-DF2": [0.6, 2.9, 4.6], "r²SCAN+rVV10": [-1.6, 1.1, 3.0], "optB88-vdW": [2.4, 4.4, 5.9], "RPBE": [3.0, 5.0, 6.3], "range": [4.6, 3.9, 3.3], "range_without_RPBE": [4.0, 3.3, 2.9]}}}, "in_rev-vdW-DF2": {"apart": {"RuCl(CO)3*": "Ru to 2 Al and 2 Ru; C to 1 Al and 2 Ru (×3); O to 1 Ru (×2); Cl to 2 Ru", "AlH3Cl*": "Al to 1 Al and 2 Ru; H to 1 Ru (×2); H to 1 Al and 2 Ru", "AlH2Cl*": "Al to 2 Al and 2 Ru; H to 1 Ru (×2)", "RuHCl(CO)3*": "Ru to 2 Al and 2 Ru; C to 1 Al and 2 Ru (×3); O to 1 Ru (×2); Cl to 2 Ru"}, "along_the_path": {"before": {"eV_against_the_top_on_the_structures_mesh": -0.18, "parting_Al9–H11_Å": 1.87, "forming_Ru1–H11_Å": 2.76, "bonded": "Ru to 2 Al and 2 Ru; C to 1 Al and 2 Ru (×2); O to 1 Ru (×2); Al to 1 Al and 2 Ru; H to 1 Al and 2 Ru; H to 1 Ru (×2)"}, "top": {"eV_against_the_top_on_the_structures_mesh": 0.0, "parting_Al9–H11_Å": 1.89, "forming_Ru1–H11_Å": 2.22, "bonded": "Ru to 2 Al and 2 Ru; C to 1 Al and 2 Ru (×2); O to 1 Ru (×2); Al to 1 Al and 2 Ru; H to 1 Al and 1 Ru; H to 1 Ru (×2)"}, "after": {"eV_against_the_top_on_the_structures_mesh": -0.61, "parting_Al9–H11_Å": 2.55, "forming_Ru1–H11_Å": 1.81, "bonded": "Ru to 2 Al and 2 Ru; C to 1 Al and 2 Ru (×2); O to 1 Ru (×2); Al to 2 Al and 2 Ru; H to 1 Ru (×2); H to 1 Al and 1 Ru"}}, "at_the_top": {"bonds_to_the_slab_Å": {"Ru1–Al(s)": [2.53, 2.79], "Ru1–Ru(s)": [2.72, 3.02], "C2–Ru(s)": [2.07, 2.2], "C2–Al(s)": [2.33], "O3–Ru(s)": [2.25], "C4–Ru(s)": [2.07, 2.22], "C4–Al(s)": [2.43], "O5–Ru(s)": [2.23], "Al9–Ru(s)": [2.53, 2.66], "Al9–Al(s)": [2.79], "H11–Ru(s)": [1.68], "H11–Al(s)": [1.81], "H12–Ru(s)": [1.69], "H13–Ru(s)": [1.66]}, "own_bonds_Å": {"Ru1–C2": 2.15, "C2–O3": 1.24, "Ru1–C4": 2.02, "C4–O5": 1.24, "Ru1–C6": 1.92, "C6–O7": 1.15, "Ru1–Cl8": 2.6, "Cl8–Al9": 2.22, "Al9–Cl10": 2.15, "Al9–H11": 1.89, "Al9–H12": 1.91}, "bader_charge_e": -1.98, "bader_charges_e": {"Ru1": 0.2, "C2": 0.24, "O3": -1.05, "C4": 0.36, "O5": -1.06, "C6": 0.92, "O7": -1.11, "Cl8": -0.7, "Al9": 2.21, "Cl10": -0.79}, "work_function_eV": {"clean": 4.91, "with_it": 5.35}, "d_band_centre_of_the_bonded_atoms_when_clean_eV": -0.83, "largest_move_of_a_slab_atom_Å": 0.27, "wavenumbers_cm-1": "638i 49 55 59 61 92 105 122 137 144 149 166 174 197 214 253 268 283 340 342 361 374 381 400 407 432 455 474 497 520 530 769 1277 1457 1482 1536 1693 1764 1979", "structure_Å": "Ru1 0.00 0.00 2.05; C2 0.50 2.03 1.56; O3 1.03 2.92 2.24; C4 -1.92 0.46 1.61; O5 -2.98 0.27 2.21; C6 -0.61 -1.61 2.90; O7 -0.97 -2.56 3.44; Cl8 2.01 -0.17 3.68; Al9 3.22 -1.28 2.17; Cl10 4.37 -2.84 3.10; H11 1.93 -0.46 1.05; H12 4.35 0.19 1.74; H13 1.71 -2.80 1.56; Al(s) 1.49 0.81 -0.16; Al(s) -0.96 -1.04 -0.05; Ru(s) -1.04 1.71 0.21; Ru(s) 1.51 -1.85 0.21; Ru(s) 1.42 3.35 0.07; Ru(s) -3.41 -0.05 0.05; Al(s) 3.97 -2.68 -0.12; Ru(s) 4.00 -0.05 0.11"}}, "notes": ["Whatever has over nine atoms other than H is in a wider cell than the rest. Each energy is taken against its own cell's clean slab.", "Past the top further bonds part, to give RuH(CO)3* + AlHCl2* + H*, so the path doesn't end at the equation's products, and any backward rate follows only from detailed balance."], "run_times": ["a search for a fragment's poses with the learned potential PET-MAD (120 atoms): 1,321 s on 16 vCPUs (Intel Xeon).", "a search for a step's saddles with the learned potential PET-MAD (125 atoms): 4,134 s on 16 vCPUs (AMD EPYC).", "rev-vdW-DF2 search for a saddle and its ends in our DFT code, with the learned potential PET-MAD choosing the steps, 2 runs (125 atoms): 284 to 1,417 s each on 16 vCPUs (Intel Xeon).", "rev-vdW-DF2 relaxation of a slab in our DFT code (112 atoms): 59 s on 16 vCPUs (Intel Xeon).", "rev-vdW-DF2 single point on a slab in our DFT code, with a search for lower electronic states, 3 runs (112 to 125 atoms): 27 to 561 s each on 16 vCPUs (AMD EPYC, Intel Xeon).", "r²SCAN+rVV10 single point on a slab in our DFT code, with a search for lower electronic states, 2 runs (112 to 125 atoms): 353 to 475 s each on 16 vCPUs (Intel Xeon).", "optB88-vdW single point on a slab in our DFT code, with a search for lower electronic states, 2 runs (112 to 125 atoms): 58 to 72 s each on 16 vCPUs (AMD EPYC).", "RPBE single point on a slab in our DFT code, with a search for lower electronic states, 2 runs (112 to 125 atoms): 52 to 78 s each on 16 vCPUs (AMD EPYC, Intel Xeon).", "searches for saddles and their ends with a learned potential, and not DFT (125 atoms): 16 s on one shared H100.", "rev-vdW-DF2 force constants of an adsorbate by finite differences in our DFT code, 3 runs (125 atoms): 458 to 1,362 s each on 16 vCPUs (AMD EPYC, Intel Xeon)."]}